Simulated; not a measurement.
{"formula": "TiNbP", "space_group": "Pnma", "property": "relaxed structure and formation energy", "method": {"name": "r²SCAN", "program": "dft", "known_error": "On compounds other than oxides and halides in our tests, it missed measured formation enthalpies by 0.06 eV per atom and volumes by 1.6% on average. Its competing phases and elements may have used any of our builds. Put on one zero, their energies agreed within 0.13 meV per atom in nine of ten, but about one magnetic run in fifty ended in another state."}, "notes": ["A learned potential took the relaxation's first steps, and DFT finished it. No distortion of lower symmetry was looked for, except any that an order of spins or orbitals brings, so the crystal may be unstable against one.", "The hull is built from a list of measured and predicted phases of these elements, in the same method. Most of those were relaxed by a learned potential and then loosely by DFT, which in a few left the potential's cell as it was.", "In our tests the cohesive energies of 22 transition metals missed by 0.4 eV per atom on average, and a compound carries its elements' errors in proportion.", "The states at the Fermi level are averaged over about 0.1 eV.", "The formation energy is relative to ω-Ti (lower in r²SCAN than its usual form), bcc Nb and black P (measured enthalpies usually start from red P or else from white P, which lies higher)."], "caution": "Some of these results are doubtful; see the notes after them.", "structure": {"cell": {"a": 6.478, "b": 3.464, "c": 8.013}, "sites": [["Ti", "4c", 0.1425, 0.25, 0.0625], ["Nb", "4c", 0.0354, 0.25, 0.6736], ["P", "4c", 0.2594, 0.25, 0.3617]], "relaxed_in": "r²SCAN", "before_relaxation": {"source": "a guess, made by putting other elements into another crystal's structure, and relaxing or resizing it with learned potentials", "space_group": "Pnma", "cell": {"a": 6.515, "b": 3.428, "c": 8.037}, "sites": [["Ti", "4c", 0.1432, 0.25, 0.0629], ["Nb", "4c", 0.033, 0.25, 0.6718], ["P", "4c", 0.2611, 0.25, 0.3615]]}}, "values": {"formation_energy_eV_per_atom": -1.097, "energy_above_hull_meV_per_atom": 0, "cohesive_energy_eV_per_atom": 5.93, "band_gap_eV": 0.0, "states_at_fermi_level_per_eV_per_atom": 0.35, "unenhanced_sommerfeld_coefficient_mJ_per_K2_per_mol_of_atoms": 0.83, "density_g_per_cm3": 6.34, "volume_Å3_per_atom": 14.98, "magnetic_order": "none", "dimensions_of_bonding": 3, "is_polar": false, "nearest_neighbours_Å": {"Ti–P": 2.45, "Nb–P": 2.59}, "neighbours": {"Ti": "4 P (2 at 2.45, 1 at 2.51 and 1 at 2.56 Å), 2 Ti at 2.72 Å and 6 Nb at 2.85 to 3.19 Å", "Nb": "5 P (2 at 2.59, 2 at 2.65 and 1 at 2.89 Å), 6 Ti at 2.85 to 3.19 Å and 6 Nb (2 at 3.31 and 4 at 3.46 Å)", "P": "4 Ti (2 at 2.45, 1 at 2.51 and 1 at 2.56 Å) and 5 Nb (2 at 2.59, 2 at 2.65 and 1 at 2.89 Å)"}, "lowest_mixture_of_other_formulas": [{"formula": "Nb2P", "space_group": "Pmma", "share_of_atoms": 0.5, "formation_energy_eV_per_atom": -0.931, "structure_is_from": "the Materials Project"}, {"formula": "Ti2P", "space_group": "Pnma", "share_of_atoms": 0.5, "formation_energy_eV_per_atom": -1.165, "structure_is_from": "OQMD"}], "energy_above_that_mixture_meV_per_atom": -49}, "notes_on_the_results": {"notes": ["Through its 4 P, Ti shares edges with 2 Ti and 6 Nb, and corners with 8 Ti (Ti–P–Ti 90 to 135°) and 8 Nb. Through its 5 P, Nb shares edges with 6 Ti and 6 Nb, and corners with 8 Ti and 8 Nb (Nb–P–Nb 138°).", "Learned potentials relaxed some other structures of this formula and put them higher, and DFT didn't calculate them, so one may still be lower.", "The relaxed crystal is itself among the listed phases, one built by analogy with a form of UTiP.", "No lower state came from starting with parallel spins."]}, "run_times": {"relaxation_and_ground_state": ["The learned potential PET-MAD, first guess at the structure, which DFT may not use (12 atoms): 13 s on 4 vCPUs (AMD EPYC).", "r²SCAN single point, 4 runs (12 atoms): from 9 s (168 k-points, light settings) to 21 s (168 k-points, spin-polarised, light settings) on 4 vCPUs (AMD EPYC), summing to 60 s.", "r²SCAN single point (12 atoms, 504 k-points): 9 s on 16 vCPUs (AMD EPYC).", "r²SCAN relaxation (12 atoms, 216 k-points, 8 steps): 17 s on 16 vCPUs (AMD EPYC).", "r²SCAN single point with band energies (12 atoms, 240 k-points, bands at 234 k-points): 11 s on 16 vCPUs (AMD EPYC).", "Together these used 15 vCPU-minutes."]}}